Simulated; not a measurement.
{"material": "amorphous Al₆₀Si₂₃Ta₁₇ oxide", "family": "amorphous high-κ oxides", "design": {"base": "Al", "second": "Si", "second_percent": 23, "third": "Ta", "third_percent": 17, "fourth": null, "fourth_percent": 0, "nitrogen": 0}, "nominal_atomic_percent": {"Al": 21.54, "O": 64.09, "Si": 8.26, "Ta": 6.1}, "method": "One cell of this glass, which learned potentials quenched from the melt and DFT then relaxed. One cell's values scatter about the glass's. Springs kept the hot anions from pairing. So fast a quench leaves more disorder than a real glass has, and the composition may really crystallise or unmix. VASP then calculated the cells in r²SCAN+rVV10 at one k-point, without spin. A cell counts as relaxed if no force is over 0.15 eV/Å. A learned potential proposes how the ions follow a strain or a field, and directions in which it slides are pinned. That can leave one cell's modulus a fifth too high. The moduli are Voigt's averages, an upper bound. Neighbours are counted within 1.32 times the cation's usual distance to its three nearest anions, and their means are over the cations. The mean bond length averages each kind of bond's median. The formation energy is from the elements' crystals and molecules, whose runs had their own cutoff and k-meshes, with no correction. The electrons' responses are plain r²SCAN's. The spectrum is of independent electrons on a finer mesh, with the empty bands raised by HSE06's shift. Tauc's line is fitted where α is 30,000 to 200,000 per cm, and no gap is given where it ends well below the cells' lowest transitions. The index is at 633 nm, from ε∞ in a finite field, with that spectrum's dispersion.", "check_against_measurements": {"summary": "Against measurements on dense films and bulk glasses of oxides and oxynitrides, this method's mean error, and its root-mean-square error in a change, were: density 1% low and 5% (45 cases); Young's modulus 18% low and 21% (29 cases); index 1% high and 3% (34 cases); dielectric constant κ 3% low and 37% (76 cases); Tauc gap 13% low and 23% (31 cases, and 1 with no value). Over amorphous materials of all sorts, they were 1% high and 2% for 50 bond lengths, and 1% high and 13% for 53 coordination numbers. No formation energy or thermal conductivity was compared.", "properties": {"density": {"bar": "met", "least_change_taken_as_resolved": "12%"}, "Young's modulus": {"bar": "missed, with an error in a change of 21% (23% among films), against a bar of 11% and 64% for predicting no change", "least_change_taken_as_resolved": "26%"}, "refractive index": {"bar": "missed, with an error in a change of 4.1% among films, against a bar of 3.5% and 19% for predicting no change", "least_change_taken_as_resolved": "7%"}, "dielectric constant κ": {"bar": "missed, with an error in a change of 37% (45% among films), against a bar of 15% and 90% for predicting no change", "least_change_taken_as_resolved": "57%"}, "Tauc gap": {"bar": "missed, with an error in a change of 23%, against a bar of 9% and 39% for predicting no change", "least_change_taken_as_resolved": "26%"}, "mean bond length": {"bar": "missed, with an error in a change of 2.7% among films, against a bar of 2% and 22% for predicting no change", "least_change_taken_as_resolved": "4%"}, "mean coordination number": {"bar": "missed, with an error in a change of 13% (15% among films), against a bar of 10% and 69% for predicting no change", "least_change_taken_as_resolved": "17%"}}}, "atoms_in_the_cell": {"Al": 21, "O": 65, "Si": 8, "Ta": 7}, "density_g_per_cm3": 4.073, "youngs_modulus_gpa": 127.901, "mean_coordination": 4.611, "mean_bond_length_angstrom": 1.813, "formation_energy_ev_per_atom": -3.097, "static_dielectric_constant": 8.178, "refractive_index": 1.73, "tauc_gap_ev": 5.05, "bulk_modulus_gpa": 89.818, "shear_modulus_gpa": 50.647, "electronic_dielectric_constant": 2.926, "hse06_gap_between_levels_at_gamma_ev": 4.861, "failures": [], "structure_from_the_learned_potential": {"cubic_cell_side_angstrom": 10.813, "positions_angstrom": {"Al": [[9.106, 0.424, 7.875], [4.528, 10.712, 0.406], [9.106, 6.32, 4.175], [1.416, 0.541, 10.629], [7.146, 10.745, 5.668], [4.183, 10.629, 5.897], [0.369, 8.697, 3.159], [3.162, 7.61, 4.607], [3.733, 8.639, 8.996], [5.832, 0.103, 8.231], [9.737, 10.713, 5.136], [5.93, 5.741, 4.232], [6.445, 1.926, 0.318], [8.259, 1.606, 3.029], [9.512, 3.249, 8.647], [9.15, 8.12, 6.893], [7.264, 5.849, 6.56], [3.686, 2.265, 7.645], [9.27, 0.95, 0.15], [5.735, 8.491, 5.521], [0.314, 0.857, 2.626]], "O": [[6.438, 3.664, 10.517], [7.484, 6.082, 3.338], [8.229, 10.647, 2.532], [0.104, 8.092, 6.764], [4.561, 9.309, 1.75], [7.327, 8.124, 1.581], [2.007, 2.099, 7.375], [0.861, 5.941, 0.138], [8.119, 1.929, 1.067], [9.963, 7.626, 3.523], [3.694, 2.656, 4.773], [2.484, 8.046, 10.28], [0.22, 3.905, 1.483], [0.07, 0.926, 0.924], [6.224, 0.171, 0.957], [3.421, 4.055, 0.828], [2.144, 8.402, 3.402], [0.624, 10.357, 9.475], [6.701, 4.475, 5.426], [4.246, 0.617, 7.501], [1.493, 6.534, 8.389], [7.924, 3.476, 7.984], [6.097, 6.844, 5.641], [1.824, 1.738, 2.953], [5.589, 0.889, 5.204], [9.91, 4.284, 9.908], [8.366, 0.936, 4.764], [1.061, 2.553, 5.095], [2.758, 10.477, 0.568], [10.496, 3.337, 7.247], [6.253, 5.389, 8.071], [0.038, 10.36, 3.796], [10.56, 7.89, 9.858], [4.36, 6.612, 3.766], [4.071, 3.208, 9.133], [5.579, 5.672, 1.497], [7.624, 7.393, 7.792], [6.286, 1.496, 9.333], [2.239, 6.851, 5.823], [6.757, 2.429, 3.419], [7.158, 6.6, 10.248], [9.427, 1.546, 9.242], [10.006, 2.117, 3.172], [8.669, 9.483, 5.801], [4.096, 8.952, 5.22], [4.773, 10.021, 9.571], [5.044, 7.523, 8.864], [8.788, 6.495, 5.894], [9.307, 9.513, 8.249], [10.44, 0.801, 6.592], [5.203, 2.989, 6.95], [0.836, 9.029, 1.482], [2.668, 0.315, 5.118], [7.463, 0.597, 7.343], [4.551, 1.757, 0.497], [6.517, 9.414, 4.201], [5.023, 4.3, 3.564], [3.052, 6.772, 1.541], [2.107, 2.082, 10.309], [2.167, 4.619, 3.269], [2.648, 8.733, 7.646], [9.069, 10.05, 10.705], [9.108, 5.611, 1.171], [10.103, 4.853, 4.004], [5.904, 9.685, 6.775]], "Si": [[1.155, 7.085, 9.857], [10.405, 4.963, 0.419], [2.432, 1.733, 4.478], [3.483, 2.806, 10.623], [1.595, 7.588, 7.1], [6.471, 6.863, 8.825], [0.599, 2.203, 6.669], [10.131, 9.424, 9.67]], "Ta": [[2.692, 8.631, 1.475], [6.705, 9.685, 2.312], [3.77, 5.208, 2.295], [6.227, 3.443, 8.674], [0.48, 3.712, 3.308], [5.634, 2.88, 4.852], [7.315, 6.263, 1.286]]}}, "structure_relaxed_by_dft": {"cubic_cell_side_angstrom": 10.809, "positions_angstrom": {"Al": [[9.095, 0.421, 7.864], [4.533, 10.721, 0.421], [9.104, 6.321, 4.173], [1.414, 0.543, 10.622], [7.137, 10.738, 5.664], [4.177, 10.613, 5.903], [0.368, 8.703, 3.153], [3.16, 7.605, 4.605], [3.732, 8.652, 8.996], [5.831, 0.105, 8.234], [9.727, 10.707, 5.128], [5.927, 5.732, 4.236], [6.449, 1.933, 0.323], [8.253, 1.601, 3.02], [9.513, 3.256, 8.63], [9.142, 8.116, 6.894], [7.27, 5.83, 6.567], [3.686, 2.27, 7.642], [9.269, 0.96, 0.137], [5.738, 8.48, 5.528], [0.311, 0.847, 2.613]], "O": [[6.449, 3.669, 10.519], [7.485, 6.071, 3.341], [8.238, 10.641, 2.532], [0.099, 8.084, 6.781], [4.561, 9.331, 1.772], [7.325, 8.115, 1.583], [2.013, 2.092, 7.364], [0.872, 5.943, 0.154], [8.122, 1.932, 1.062], [9.96, 7.626, 3.515], [3.69, 2.641, 4.759], [2.486, 8.054, 10.284], [0.219, 3.883, 1.477], [0.067, 0.934, 0.911], [6.226, 0.184, 0.97], [3.41, 4.063, 0.82], [2.136, 8.395, 3.402], [0.62, 10.36, 9.467], [6.706, 4.462, 5.427], [4.248, 0.621, 7.499], [1.505, 6.528, 8.394], [7.931, 3.505, 7.964], [6.098, 6.831, 5.651], [1.828, 1.716, 2.937], [5.576, 0.878, 5.198], [9.928, 4.292, 9.886], [8.353, 0.938, 4.763], [1.056, 2.526, 5.079], [2.761, 10.488, 0.572], [10.499, 3.338, 7.229], [6.243, 5.39, 8.074], [0.032, 10.36, 3.797], [10.565, 7.889, 9.862], [4.361, 6.61, 3.769], [4.079, 3.212, 9.129], [5.581, 5.655, 1.512], [7.626, 7.387, 7.793], [6.292, 1.501, 9.335], [2.236, 6.849, 5.825], [6.746, 2.425, 3.395], [7.147, 6.608, 10.25], [9.415, 1.553, 9.225], [9.999, 2.107, 3.164], [8.661, 9.485, 5.808], [4.097, 8.939, 5.222], [4.776, 10.025, 9.577], [5.034, 7.527, 8.854], [8.789, 6.495, 5.894], [9.291, 9.509, 8.251], [10.429, 0.798, 6.585], [5.207, 2.983, 6.945], [0.834, 9.063, 1.484], [2.668, 0.296, 5.115], [7.449, 0.601, 7.337], [4.55, 1.767, 0.496], [6.519, 9.412, 4.214], [5.009, 4.297, 3.581], [3.063, 6.781, 1.544], [2.102, 2.084, 10.293], [2.166, 4.611, 3.271], [2.645, 8.738, 7.647], [9.06, 10.053, 10.704], [9.118, 5.607, 1.168], [10.095, 4.854, 4.002], [5.896, 9.681, 6.78]], "Si": [[1.163, 7.082, 9.862], [10.413, 4.952, 0.417], [2.432, 1.711, 4.464], [3.475, 2.812, 10.617], [1.594, 7.586, 7.105], [6.465, 6.868, 8.825], [0.601, 2.194, 6.66], [10.125, 9.422, 9.669]], "Ta": [[2.695, 8.646, 1.478], [6.705, 9.678, 2.318], [3.764, 5.209, 2.296], [6.23, 3.443, 8.671], [0.476, 3.705, 3.308], [5.63, 2.867, 4.848], [7.318, 6.246, 1.288]]}}, "run_times": ["melt and quench on the learned potential PET-MAD-S 1.6 (with VASP's single points, to correct its pressure), 6 runs (100 to 103 atoms): 4,440 to 6,679 s each on 4 vCPUs (AMD EPYC).", "r²SCAN+rVV10 relaxation in VASP, 6 runs (100 to 103 atoms): 294 to 1,005 s each on 16 vCPUs (AMD EPYC, Intel Xeon).", "r²SCAN response to a field in VASP, 4 runs (100 to 103 atoms): 1,293 to 1,654 s each on 16 vCPUs (AMD EPYC, Intel Xeon).", "r²SCAN+rVV10 force constants in VASP, 4 runs (100 to 103 atoms): 439 to 705 s each on 16 vCPUs (AMD EPYC, Intel Xeon).", "r²SCAN+rVV10 elastic constants in VASP, 6 runs (100 to 103 atoms): 569 to 1,002 s each on 16 vCPUs (AMD EPYC, Intel Xeon).", "HSE06 levels in VASP, 4 runs (100 to 103 atoms): 110 to 322 s each on 16 vCPUs (AMD EPYC).", "r²SCAN optical spectrum in VASP, 4 runs (100 to 103 atoms): 370 to 783 s each on 16 vCPUs (AMD EPYC, Intel Xeon)."]}